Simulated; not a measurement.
{"series": "Ions by the loss of CNMe from M(CO)3(CNMe), in the gas", "what_changes": "the central atom, M", "about": "These values are gathered from the members' own records, and the series may have further members that aren't given here. A pair of members is compared in the methods that have both. The methods disagree on it if two put it in opposite orders, each by more than any stated margin, and it's otherwise too close to tell if one is within that margin. Signs are counted likewise. A percentage is null where the mean size is within the margin. Agreement between methods doesn't show that they're right.", "quantities": [{"quantity": "the threshold at 0 K of dissociative attachment, with the electron on what is lost, in eV", "methods_and_checks": ["A threshold is the least energy that an electron has to bring for the parts at rest, with no barrier or resonance calculated, and a negative one means that the step gives out energy. Single points in PySCF, in a triple-zeta basis with diffuse functions (quadruple zeta for CCSD(T)), on ωB97X-D3(BJ) structures, with a shared spin–orbit shift and, unless the value is vertical, zero-point energy. A member may never have been made. Each ion has the lowest form that any start reached. Other isomers weren't searched for, and may lie lower. Thresholds of attachment aren't checked against measurements."], "members": [{"member": "e⁻ + Mo(CO)3(CNMe) → Mo(CO)3 + CNMe⁻ (as loosely held pieces)", "note": "CNMe⁻ has 1 stretched or broken N–C bond (3.40 Å). Without the long bond, its pieces are CN (Hirshfeld charge -0.92) and CH3 (Hirshfeld charge -0.08). So this value isn't comparable with an intact ion's.", "ωB97M-V": 1.89, "PBE0-D3(BJ)": 2.18, "r²SCAN-D4": 1.99, "B2GP-PLYP-D3(BJ)": 2.06}, {"member": "e⁻ + Fe(CO)3(CNMe) → Fe(CO)3 + CNMe⁻ (as loosely held pieces)", "note": "CNMe⁻ has 1 stretched or broken N–C bond (3.40 Å). Without the long bond, its pieces are CN (Hirshfeld charge -0.92) and CH3 (Hirshfeld charge -0.08). So this value isn't comparable with an intact ion's. The methods disagree on the spin of Fe(CO)3(CNMe): the singlet is lower in B2GP-PLYP-D3(BJ), by up to 1.66 eV. The relaxed Fe(CO)3(CNMe) is taken as the triplet in every method. In the reference determinant of B2GP-PLYP-D3(BJ), Fe(CO)3(CNMe) is a mixture of spins (⟨S²⟩ is 2.63, against 2.00 for a pure triplet), which makes B2GP-PLYP-D3(BJ) less sure. Its own record has more doubts.", "ωB97M-V": 1.76, "PBE0-D3(BJ)": 1.96, "r²SCAN-D4": 1.93, "B2GP-PLYP-D3(BJ)": 1.63}, {"member": "e⁻ + Ru(CO)3(CNMe) → Ru(CO)3 + CNMe⁻ (as loosely held pieces)", "note": "CNMe⁻ has 1 stretched or broken N–C bond (3.40 Å). Without the long bond, its pieces are CN (Hirshfeld charge -0.92) and CH3 (Hirshfeld charge -0.08). So this value isn't comparable with an intact ion's.", "ωB97M-V": 2.11, "PBE0-D3(BJ)": 2.4, "r²SCAN-D4": 2.23, "B2GP-PLYP-D3(BJ)": 2.33}, {"member": "e⁻ + Ni(CO)3(CNMe) → Ni(CO)3 + CNMe⁻ (as loosely held pieces)", "note": "CNMe⁻ has 1 stretched or broken N–C bond (3.40 Å). Without the long bond, its pieces are CN (Hirshfeld charge -0.92) and CH3 (Hirshfeld charge -0.08). So this value isn't comparable with an intact ion's.", "ωB97M-V": 1.33, "PBE0-D3(BJ)": 1.58, "r²SCAN-D4": 1.61, "B2GP-PLYP-D3(BJ)": 2.04}, {"member": "e⁻ + Pt(CO)3(CNMe) → Pt(CO)3 + CNMe⁻ (as loosely held pieces)", "note": "CNMe⁻ has 1 stretched or broken N–C bond (3.40 Å). Without the long bond, its pieces are CN (Hirshfeld charge -0.92) and CH3 (Hirshfeld charge -0.08). So this value isn't comparable with an intact ion's.", "ωB97M-V": 1.02, "PBE0-D3(BJ)": 1.26, "r²SCAN-D4": 1.11, "B2GP-PLYP-D3(BJ)": 1.17}], "agreement": {"margin": 0.05, "all methods": {"on_each_member's_sign": {"agree": 5, "disagree": 0}, "on_each_pair's_order": {"agree": 8, "disagree": 1, "too_close_to_tell": 1}}, "PBE0-D3(BJ) against ωB97M-V": {"on_each_member's_sign": {"agree": 5, "disagree": 0}, "on_each_pair's_order": {"agree": 10, "disagree": 0}, "mean_difference": 0.254, "mean_absolute_difference_as_percent_of_the_mean_size": 15.7, "mean_absolute_difference_in_changes_between_members_as_percent_of_their_mean_size": 8.4}, "r²SCAN-D4 against ωB97M-V": {"on_each_member's_sign": {"agree": 5, "disagree": 0}, "on_each_pair's_order": {"agree": 10, "disagree": 0}, "mean_difference": 0.152, "mean_absolute_difference_as_percent_of_the_mean_size": 9.4, "mean_absolute_difference_in_changes_between_members_as_percent_of_their_mean_size": 16.4}, "B2GP-PLYP-D3(BJ) against ωB97M-V": {"on_each_member's_sign": {"agree": 5, "disagree": 0}, "on_each_pair's_order": {"agree": 8, "disagree": 1, "too_close_to_tell": 1}, "mean_difference": 0.224, "mean_absolute_difference_as_percent_of_the_mean_size": 17.0, "mean_absolute_difference_in_changes_between_members_as_percent_of_their_mean_size": 63.9}}}, {"quantity": "the threshold at 0 K of dissociative ionisation, in eV", "methods_and_checks": ["A threshold is the least energy that an electron has to bring for the parts at rest, with no barrier or resonance calculated, and a negative one means that the step gives out energy. Single points in PySCF, in a triple-zeta basis with diffuse functions (quadruple zeta for CCSD(T)), on ωB97X-D3(BJ) structures, with a shared spin–orbit shift and, unless the value is vertical, zero-point energy. A member may never have been made. Each ion has the lowest form that any start reached. Other isomers weren't searched for, and may lie lower. The check that follows covers only the members that are marked as within it. On 16 measured thresholds of dissociative ionisation (of halomethanes, three hydrides and three carbonyls), ωB97M-V is off by a mean of 0.25 eV (2.1%), which passes the limit of 3% that was set beforehand, as do its trends."], "members": [{"member": "e⁻ + Mo(CO)3(CNMe) → Mo(CO)3⁺ + CNMe + 2 e⁻", "note": "ωB97M-V lies 0.56 eV outside the other functionals' range for this value, so the main value is unsure. In smaller compounds of transition metals where it did so, CCSD(T) usually lay towards the others.", "ωB97M-V": 9.37, "PBE0-D3(BJ)": 9.94, "r²SCAN-D4": 10.1, "B2GP-PLYP-D3(BJ)": 10.14}, {"member": "e⁻ + Fe(CO)3(CNMe) → Fe(CO)3⁺ + CNMe + 2 e⁻", "note": "The methods disagree on the spin of Fe(CO)3(CNMe): the singlet is lower in B2GP-PLYP-D3(BJ), by up to 1.66 eV. The relaxed Fe(CO)3(CNMe) is taken as the triplet in every method. ωB97M-V lies 0.54 eV outside the other functionals' range for this value, so the main value is unsure. In smaller compounds of transition metals where it did so, CCSD(T) usually lay towards the others. Its own record has more doubts.", "ωB97M-V": 8.15, "PBE0-D3(BJ)": 8.69, "r²SCAN-D4": 9.67, "B2GP-PLYP-D3(BJ)": 8.76}, {"member": "e⁻ + Ru(CO)3(CNMe) → Ru(CO)3⁺ + CNMe + 2 e⁻", "note": "ωB97M-V lies 0.52 eV outside the other functionals' range for this value, so the main value is unsure. In smaller compounds of transition metals where it did so, CCSD(T) usually lay towards the others.", "ωB97M-V": 9.03, "PBE0-D3(BJ)": 9.56, "r²SCAN-D4": 9.83, "B2GP-PLYP-D3(BJ)": 9.95}, {"member": "e⁻ + Ni(CO)3(CNMe) → Ni(CO)3⁺ + CNMe + 2 e⁻", "note": "ωB97M-V lies 0.45 eV outside the other functionals' range for this value, so the main value is unsure. In smaller compounds of transition metals where it did so, CCSD(T) usually lay towards the others. The double hybrid lies 1.28 eV outside the other functionals' range for this value. Either side may be wrong, as where one determinant describes a species badly.", "ωB97M-V": 8.67, "PBE0-D3(BJ)": 9.12, "r²SCAN-D4": 10.16, "B2GP-PLYP-D3(BJ)": 11.43}, {"member": "e⁻ + Pt(CO)3(CNMe) → Pt(CO)3⁺ + CNMe + 2 e⁻", "note": "ωB97M-V lies 0.33 eV outside the other functionals' range for this value, so the main value is unsure. In smaller compounds of transition metals where it did so, CCSD(T) usually lay towards the others.", "ωB97M-V": 9.18, "PBE0-D3(BJ)": 9.51, "r²SCAN-D4": 9.73, "B2GP-PLYP-D3(BJ)": 9.66}], "agreement": {"margin": 0.05, "all methods": {"on_each_member's_sign": {"agree": 5, "disagree": 0}, "on_each_pair's_order": {"agree": 6, "disagree": 4}}, "PBE0-D3(BJ) against ωB97M-V": {"on_each_member's_sign": {"agree": 5, "disagree": 0}, "on_each_pair's_order": {"agree": 9, "disagree": 0, "too_close_to_tell": 1}, "mean_difference": 0.484, "mean_absolute_difference_as_percent_of_the_mean_size": 5.5, "mean_absolute_difference_in_changes_between_members_as_percent_of_their_mean_size": 19.3}, "r²SCAN-D4 against ωB97M-V": {"on_each_member's_sign": {"agree": 5, "disagree": 0}, "on_each_pair's_order": {"agree": 6, "disagree": 4}, "mean_difference": 1.02, "mean_absolute_difference_as_percent_of_the_mean_size": 11.5, "mean_absolute_difference_in_changes_between_members_as_percent_of_their_mean_size": 91.5}, "B2GP-PLYP-D3(BJ) against ωB97M-V": {"on_each_member's_sign": {"agree": 5, "disagree": 0}, "on_each_pair's_order": {"agree": 6, "disagree": 4}, "mean_difference": 1.11, "mean_absolute_difference_as_percent_of_the_mean_size": 12.5, "mean_absolute_difference_in_changes_between_members_as_percent_of_their_mean_size": 165.1}}}, {"quantity": "the threshold at 0 K of dissociative attachment, with the electron on what remains, in eV", "methods_and_checks": ["A threshold is the least energy that an electron has to bring for the parts at rest, with no barrier or resonance calculated, and a negative one means that the step gives out energy. Single points in PySCF, in a triple-zeta basis with diffuse functions (quadruple zeta for CCSD(T)), on ωB97X-D3(BJ) structures, with a shared spin–orbit shift and, unless the value is vertical, zero-point energy. A member may never have been made. Each ion has the lowest form that any start reached. Other isomers weren't searched for, and may lie lower. Thresholds of attachment aren't checked against measurements."], "members": [{"member": "e⁻ + Mo(CO)3(CNMe) → Mo(CO)3⁻ + CNMe", "ωB97M-V": 0.58, "PBE0-D3(BJ)": 0.58, "r²SCAN-D4": 0.54, "B2GP-PLYP-D3(BJ)": 0.55}, {"member": "e⁻ + Fe(CO)3(CNMe) → Fe(CO)3⁻ + CNMe", "note": "The methods disagree on the spin of Fe(CO)3(CNMe): the singlet is lower in B2GP-PLYP-D3(BJ), by up to 1.66 eV. The relaxed Fe(CO)3(CNMe) is taken as the triplet in every method. The methods disagree on the spin of Fe(CO)3⁻: the quartet is lower in B2GP-PLYP-D3(BJ), by up to 0.21 eV. The relaxed Fe(CO)3⁻ is taken as the doublet in every method. Its own record has more doubts.", "ωB97M-V": 0.17, "PBE0-D3(BJ)": 0.06, "r²SCAN-D4": -0.08, "B2GP-PLYP-D3(BJ)": -0.03}, {"member": "e⁻ + Ru(CO)3(CNMe) → Ru(CO)3⁻ + CNMe", "ωB97M-V": 0.3, "PBE0-D3(BJ)": 0.27, "r²SCAN-D4": 0.14, "B2GP-PLYP-D3(BJ)": 0.17}, {"member": "e⁻ + Ni(CO)3(CNMe) → Ni(CO)3⁻ + CNMe", "note": "The double hybrid lies 0.78 eV outside the other functionals' range for this value. Either side may be wrong, as where one determinant describes a species badly. In the reference determinant of B2GP-PLYP-D3(BJ), Ni(CO)3⁻ is a mixture of spins (⟨S²⟩ is 0.99, against 0.75 for a pure doublet), which makes B2GP-PLYP-D3(BJ) less sure.", "ωB97M-V": 0.21, "PBE0-D3(BJ)": 0.06, "r²SCAN-D4": 0.04, "B2GP-PLYP-D3(BJ)": 0.99}, {"member": "e⁻ + Pt(CO)3(CNMe) → Pt(CO)3⁻ + CNMe", "ωB97M-V": -0.34, "PBE0-D3(BJ)": -0.48, "r²SCAN-D4": -0.61, "B2GP-PLYP-D3(BJ)": -0.33}], "agreement": {"margin": 0.05, "all methods": {"on_each_member's_sign": {"agree": 3, "disagree": 1, "too_close_to_tell": 1}, "on_each_pair's_order": {"agree": 7, "disagree": 2, "too_close_to_tell": 1}}, "PBE0-D3(BJ) against ωB97M-V": {"on_each_member's_sign": {"agree": 5, "disagree": 0}, "on_each_pair's_order": {"agree": 9, "disagree": 0, "too_close_to_tell": 1}, "mean_difference": -0.086, "mean_absolute_difference_as_percent_of_the_mean_size": 26.9, "mean_absolute_difference_in_changes_between_members_as_percent_of_their_mean_size": 20.8}, "r²SCAN-D4 against ωB97M-V": {"on_each_member's_sign": {"agree": 3, "disagree": 1, "too_close_to_tell": 1}, "on_each_pair's_order": {"agree": 9, "disagree": 0, "too_close_to_tell": 1}, "mean_difference": -0.178, "mean_absolute_difference_as_percent_of_the_mean_size": 55.6, "mean_absolute_difference_in_changes_between_members_as_percent_of_their_mean_size": 27.9}, "B2GP-PLYP-D3(BJ) against ωB97M-V": {"on_each_member's_sign": {"agree": 4, "disagree": 0, "too_close_to_tell": 1}, "on_each_pair's_order": {"agree": 7, "disagree": 2, "too_close_to_tell": 1}, "mean_difference": 0.086, "mean_absolute_difference_as_percent_of_the_mean_size": 71.9, "mean_absolute_difference_in_changes_between_members_as_percent_of_their_mean_size": 106.6}}}]}